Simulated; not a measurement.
{"formula": "Be2SnGeP4", "space_group": "I-4", "property": "Seebeck coefficient against doping and temperature", "of": {"carriers": "electrons"}, "method": {"name": "Boltzmann equation at a constant relaxation time, on HSE06's bands with spin–orbit coupling, as our own script fitted them to its levels and r²SCAN's", "program": "The DFT code and BoltzTraP2 26.3.1"}, "notes": ["BoltzTraP2 interpolated the bands from 416 k-points that symmetry leaves distinct, and misses further points near the edges by about 1 meV.", "Each mass is that of one parabolic band with as many electrons and the same conductivity or Seebeck coefficient.", "The values without an axis are for grains of all orientations side by side.", "While one sign of carrier conducts, the coefficient depends on how the relaxation time changes with energy, and not on its length. The second set of values has scattering in proportion to the density of states, which in doped crystals missed measurements by more, nearly always falling short, and sometimes had the wrong sign.", "Doping only moves the Fermi level in the static crystal's bands, which is crude at 10²¹ per cm³. Phonon drag and polarons are left out, and whether the crystal can be so doped or so heated isn't calculated.", "The remaining notes are on the crystal's structure and ground state.", "The gap in r²SCAN is typically 20 to 30% too narrow, by our tests."], "caution": "Some of these results are doubtful; see the notes after them.", "values": {"net_doping_per_cm3": [1e+18, 1e+19, 1e+20, 1e+21], "seebeck_coefficient_microvolt_per_K": {"300 K": [-451, -260, -112, -46], "600 K": [-570, -375, -198, -88], "900 K": [-648, -451, -264, -125]}, "seebeck_coefficient_with_scattering_by_density_of_states_microvolt_per_K": {"300 K": [-380, -191, -58, -18], "600 K": [-487, -292, -122, -38], "900 K": [-555, -358, -176, -61]}, "seebeck_coefficient_by_axis_microvolt_per_K": {"a": {"300 K": [-454, -262, -110, -43], "600 K": [-567, -371, -193, -84], "900 K": [-642, -445, -258, -121]}, "c": {"300 K": [-431, -240, -131, -58], "600 K": [-595, -401, -236, -106], "900 K": [-691, -494, -307, -145]}}, "conductivity_over_relaxation_time_1e18_per_ohm_m_s": {"300 K": [0.068, 0.66, 5.7, 48], "600 K": [0.058, 0.57, 5.4, 48], "900 K": [0.053, 0.53, 5.2, 48]}, "conductivity_over_relaxation_time_by_axis_1e18_per_ohm_m_s": {"a": {"300 K": [0.091, 0.89, 7.7, 59], "600 K": [0.077, 0.77, 7.2, 59], "900 K": [0.07, 0.69, 6.7, 59]}, "c": {"300 K": [0.022, 0.2, 1.5, 24], "600 K": [0.018, 0.18, 1.8, 25], "900 K": [0.02, 0.2, 2.1, 26]}}, "undoped_seebeck_coefficient_microvolt_per_K": {"900 K": 104}, "undoped_seebeck_coefficient_with_scattering_by_density_of_states_microvolt_per_K": {"900 K": 134}, "undoped_seebeck_coefficient_by_axis_microvolt_per_K": {"a": {"900 K": -27}, "c": {"900 K": 552}}, "undoped_conductivity_over_relaxation_time_1e18_per_ohm_m_s": {"900 K": 0.00041}, "undoped_conductivity_over_relaxation_time_by_axis_1e18_per_ohm_m_s": {"a": {"900 K": 0.00048}, "c": {"900 K": 0.00028}}, "undoped_carriers_of_each_sign_per_cm3": {"900 K": 3600000000000000.0}, "fermi_level_above_the_conduction_band_bottom_eV": {"300 K": [-0.07, -0.01, 0.09, 0.33], "600 K": [-0.2, -0.08, 0.06, 0.31], "900 K": [-0.37, -0.19, 0.01, 0.29]}, "conductivity_mass_in_electron_masses": {"300 K": [0.42, 0.43, 0.5, 0.59], "600 K": [0.49, 0.49, 0.52, 0.59], "900 K": [0.53, 0.53, 0.55, 0.59]}, "seebeck_mass_in_electron_masses": {"300 K": [0.72, 0.74, 0.89, 1.5], "600 K": [0.91, 0.92, 1.0, 1.5], "900 K": [1.1, 1.1, 1.2, 1.6]}, "highest_power_factor_over_relaxation_time_1e10_W_per_m_K2_s": {"300 K": 10, "600 K": 37, "900 K": 75}, "doping_at_that_power_factor_per_cm3": {"300 K": 1e+21, "600 K": 1e+21, "900 K": 1e+21}, "seebeck_coefficient_at_that_power_factor_microvolt_per_K": {"300 K": -46, "600 K": -88, "900 K": -125}, "with_a_coefficient_of_at_least_100_microvolt_per_K": {"highest_power_factor_over_relaxation_time_1e10_W_per_m_K2_s": {"300 K": 7.2, "600 K": 33}, "doping_at_that_power_factor_per_cm3": {"300 K": 1e+20, "600 K": 7e+20}, "seebeck_coefficient_at_that_power_factor_microvolt_per_K": {"300 K": -100, "600 K": -100}}, "gap_of_these_bands_eV": 1.59}, "structure": {"cell": {"a": 5.298, "c": 10.646}, "sites": [["Be", "2a", 0, 0, 0], ["Be", "2c", 0, 0.5, 0.25], ["Sn", "2b", 0, 0, 0.5], ["Ge", "2d", 0, 0.5, 0.75], ["P", "8g", 0.2121, 0.235, 0.1302]], "relaxed_in": "r²SCAN", "starting_structure": "a calculated one from the Open Quantum Materials Database"}, "ground_state": {"method": "r²SCAN", "program": "dft", "energy_above_hull_meV_per_atom": 15, "magnetic_order": "none"}, "notes_on_the_results": {"notes": ["The bands are r²SCAN's, corrected by a fit to HSE06's own levels at 52 k-points. Near the edges the fit misses a point that is left out of it by about 6 meV, on average.", "The bands have a gap of 1.59 eV, against a gap of 1.14 eV in r²SCAN with spin–orbit coupling.", "Within 0.3 eV of their bottom, the conduction bands have minima at a point near k = (0, 0, 0.81) (2 valleys), at the zone-boundary point k = (0, 0, 1) (one valley, 0.27 eV higher) and at the zone-boundary point k = (0, 0, 1) (one valley, 0.30 eV higher). Here k is in the reciprocal axes of the conventional cell. Valleys with a barrier of under 15 meV between them count as one.", "The undoped values hang on the gap, and the coefficient above all on the assumption that electrons and holes have the same relaxation time. At 900 K they hold only for a perfect crystal, since a real one's defects can outnumber so few carriers. At 300 and 600 K the gap is too wide for the sums to give them.", "The highest power factor is sought among the dopings of 10¹⁷ to 10²¹ per cm³ that give the coefficient the carriers' own sign, and leave the Fermi level within 0.5 eV of the gap. At 300, 600 and 900 K it is still rising at one of those limits. At 300 and 600 K its coefficient is under 100 μV/K in size, so the carriers' own conduction of heat would leave a poor thermoelectric."], "on_the_method": {"known_error": "In our only tests with gaps over 1 eV in r²SCAN, on three oxides and TiCoSb, whose gaps reach 2.2 eV, it fell short of all 14 measured coefficients, typically by a third."}}, "run_times": {"this_property": ["r²SCAN+SOC single point with band energies, 6 runs (8 atoms, 75 k-points): from 8 s (bands at 15 k-points) to 26 s (bands at 114 k-points) on 16 vCPUs (AMD EPYC), summing to 1.8 min.", "r²SCAN+SOC single point with band energies (8 atoms, 75 k-points, bands at 14 k-points): 28 s on 4 vCPUs (AMD EPYC).", "Gaussian-process model of a hybrid's correction to the bands, 3 runs: 4 s each on 4 vCPUs (AMD EPYC), summing to 12 s.", "HSE06+SOC single point with band energies, 2 runs (8 atoms, 4×4×4 k-mesh, light settings): 2.0 min (bands at 17 k-points) and 2.5 min (bands at 21 k-points) on 16 vCPUs (AMD EPYC).", "BoltzTraP2, band interpolation and Boltzmann transport (8 atoms, 16 bands, 416 irreducible k-points): 29 s on 4 vCPUs (AMD EPYC).", "BoltzTraP2, band interpolation and search for valleys (8 atoms, 16 bands, 416 irreducible k-points): 37 s on 4 vCPUs (AMD EPYC).", "Together these used 1.8 vCPU-hours."]}}